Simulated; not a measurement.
{"formula": "InBF4", "space_group": "Pnma", "property": "spin–orbit splittings at the band edges", "method": {"name": "r²SCAN with spin–orbit coupling", "program": "dft", "known_error": "In our tests on 11 semiconductors with no atom heavier than tellurium, r²SCAN's split-off energies were typically 5% under the measured ones (in Carrier and Wei, arXiv:cond-mat/0403409), while its gaps are usually too narrow, and its spin splittings have had only one test against measurement (Sakano et al., arXiv:1205.3005)."}, "notes": ["The bands, and so the gap, were made self-consistent with spin–orbit coupling, with no atom moved.", "The crystal has an inversion, which with time reversal keeps every level twofold, so no band's spins are split.", "Coordinates of k are in the reciprocal axes of the conventional cell.", "The remaining notes are on the crystal's structure and ground state.", "The gap of a halide in r²SCAN is typically 25 to 35% too narrow, by our tests."], "values": {"r²SCAN_gap_without_the_coupling_eV": 4.66, "r²SCAN_gap_with_the_coupling_eV": 4.64, "valence_top_at": "near k = (0, 0.42, 0)", "conduction_bottom_at": "zone-boundary point k = (0, 0.5, 0.5)", "valence_spin_splitting_meV": 0, "valence_spin_splitting_coefficient_α_eV_Å": 0, "conduction_spin_splitting_meV": 0, "conduction_spin_splitting_coefficient_α_eV_Å": 0}, "structure": {"cell": {"a": 9.054, "b": 5.606, "c": 7.282}, "sites": [["In", "4c", 0.184, 0.25, 0.1697], ["B", "4c", 0.0694, 0.25, 0.6844], ["F", "4c", 0.1858, 0.25, 0.557], ["F", "4c", 0.4333, 0.25, 0.9038], ["F", "8d", 0.0821, 0.0458, 0.7967]], "relaxed_in": "r²SCAN", "starting_structure": "a measured one from the Crystallography Open Database"}, "ground_state": {"method": "r²SCAN", "program": "dft", "energy_above_hull_meV_per_atom": 0, "magnetic_order": "none"}, "notes_on_the_results": {"notes": ["Without the coupling, neither edge is a threefold level that lies clear of the other bands, so no split-off energy is given."]}, "run_times": {"this_property": ["r²SCAN+SOC single point with band energies (24 atoms, 24 k-points, with a search for the band edges over many further k-points): 21 s on 16 vCPUs (AMD EPYC)."]}}